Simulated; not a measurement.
{"formula": "Mg6ZnVO8", "space_group": "P4/mmm", "property": "phonon spectrum", "method": {"name": "harmonic phonons by finite displacements in r²SCAN+U", "program": "The DFT code for the forces and phonopy 4.13 for the interpolation, with our own scripts for the force constants and sums", "known_error": "In our tests of r²SCAN on magnetic insulators, mostly with a U, the highest optical frequency at Γ, without any longitudinal shift, was typically 1% from the measured one and at worst 35% (17 crystals), and the entropy, which lacks the spins' part, up to 22% too low (4)."}, "notes": ["The force constants are from frozen waves at 6 distinct wavevectors, on a superlattice that is at least 8 Å across.", "The LO–TO splitting is from Born charges and ε∞ found by perturbation theory with PBEsol+U, on the crystal as relaxed in PBEsol+U, with a U of 2.4 eV on V, so the longitudinal modes and the highest frequency are less sure than the rest.", "The optical frequencies at Γ are without the shift of the longitudinal modes.", "On a superlattice under 10 Å across the displacements may be off by 5% or more, since it has few of the long waves on which they rest.", "The sums over the modes are given whether or not the crystal survives to each temperature, and leave out anharmonicity, thermal expansion and the spins' part.", "An instability between the calculated wavevectors could be missed, as could a weak one to a uniform strain.", "The Debye temperature is that of a Debye spectrum with the same mean frequency, and can lie far from the usual one, which rests on the sound waves.", "The dispersion's lines are in the reciprocal axes of the conventional cell, and run from Γ up to the wave that doubles the primitive cell. A point with * is interpolated, which is least sure for the lowest branches, and can make a real mode imaginary. At ζ = 0 the longitudinal modes have their shift for that direction. On a superlattice under 10 Å across, a low mode with * can be off by half or more, as one was in our test of HfVGe.", "The remaining notes are on the crystal's structure and ground state.", "In our tests on oxides, the gap in r²SCAN with a U missed measured ones by 0.5 eV on average, and was about as often too wide as too narrow.", "r²SCAN+U can choose the wrong magnetic order, or give one to a crystal that really has none."], "structure": {"cell": {"a": 4.236, "c": 8.457}, "sites": [["Mg", "1a", 0, 0, 0], ["Mg", "1c", 0.5, 0.5, 0], ["Mg", "4i", 0, 0.5, 0.2493], ["Zn", "1b", 0, 0, 0.5], ["V", "1d", 0.5, 0.5, 0.5], ["O", "2e", 0, 0.5, 0.5], ["O", "2f", 0, 0.5, 0], ["O", "2g", 0, 0, 0.2476], ["O", "2h", 0.5, 0.5, 0.2452]], "relaxed_in": "r²SCAN+U (U = 1 eV on V)", "starting_structure": "a calculated one from the Materials Project"}, "values": {"has_imaginary_modes": false, "highest_frequency_cm-1": 695, "optical_frequencies_at_gamma_cm-1": [159, 159, 184, 206, 206, 207, 207, 272, 272, 278, 280, 318, 318, 324, 334, 337, 365, 365, 374, 374, 378, 395, 395, 395, 397, 397, 403, 403, 415, 425, 425, 443, 452, 452, 470, 472, 476, 476, 506, 519, 519, 531, 531, 589, 634], "highest_longitudinal_frequency_at_gamma_cm-1": 687, "frequencies_at_zone_boundary_cm-1": {"Z": [98, 98, 109, 109, 144, 182, 192, 192, 210, 235, 235, 269, 269, 302, 308, 314, 314, 329, 344, 364, 364, 379, 379, 385, 385, 399, 399, 409, 418, 418, 418, 420, 420, 439, 439, 444, 453, 476, 484, 487, 487, 522, 522, 525, 525, 574, 656, 695], "X": [138, 148, 180, 190, 193, 227, 249, 252, 263, 271, 286, 299, 311, 311, 312, 313, 326, 333, 337, 350, 357, 357, 362, 371, 389, 392, 395, 398, 399, 410, 414, 421, 427, 430, 431, 438, 475, 475, 477, 483, 498, 520, 546, 557, 564, 602, 605, 613], "R": [144, 150, 186, 193, 204, 214, 248, 250, 255, 258, 283, 289, 306, 324, 327, 332, 334, 337, 351, 354, 354, 355, 372, 373, 385, 387, 391, 392, 392, 403, 404, 405, 410, 422, 438, 452, 473, 473, 484, 493, 496, 520, 524, 547, 575, 606, 619, 620], "M": [158, 177, 177, 237, 253, 257, 257, 257, 261, 264, 268, 268, 271, 295, 298, 298, 300, 301, 338, 338, 342, 342, 344, 344, 353, 353, 356, 360, 402, 402, 430, 430, 444, 447, 473, 473, 488, 510, 513, 518, 550, 550, 550, 566, 566, 578, 588, 620], "A": [158, 178, 178, 239, 245, 255, 257, 257, 258, 263, 268, 268, 274, 274, 274, 276, 303, 343, 343, 346, 346, 356, 360, 361, 372, 372, 380, 381, 381, 398, 398, 424, 436, 440, 455, 455, 483, 490, 493, 513, 552, 552, 566, 573, 573, 580, 596, 627]}, "dispersion_cm-1": {"(ζ, 0, 0)": {"ζ = 0": [0, 0, 0, 159, 160, 184, 206, 206, 207, 211, 272, 272, 278, 280, 318, 319, 324, 334, 337, 365, 365, 374, 378, 395, 395, 395, 397, 397, 403, 403, 415, 425, 425, 443, 451, 452, 470, 472, 476, 476, 494, 506, 519, 529, 531, 589, 634, 663], "ζ = 1/4*": [97, 103, 153, 175, 176, 190, 214, 223, 245, 246, 276, 290, 298, 299, 307, 308, 317, 348, 352, 358, 367, 373, 374, 383, 384, 389, 394, 400, 402, 405, 406, 425, 427, 432, 434, 445, 464, 472, 481, 506, 508, 512, 512, 522, 553, 588, 628, 648], "ζ = 1/2": [138, 148, 180, 190, 193, 227, 249, 252, 263, 271, 286, 299, 311, 311, 312, 313, 326, 333, 337, 350, 357, 357, 362, 371, 389, 392, 395, 398, 399, 410, 414, 421, 427, 430, 431, 438, 475, 475, 477, 483, 498, 520, 546, 557, 564, 602, 605, 613]}, "(ζ, ζ, 0)": {"ζ = 0": [0, 0, 0, 159, 160, 184, 206, 206, 207, 211, 272, 272, 278, 280, 318, 319, 324, 334, 337, 365, 365, 374, 378, 395, 395, 395, 397, 397, 403, 403, 415, 425, 425, 443, 451, 452, 470, 472, 476, 476, 494, 506, 519, 529, 531, 589, 634, 663], "ζ = 1/4*": [125, 139, 169, 182, 186, 224, 241, 247, 249, 254, 273, 283, 290, 301, 301, 315, 327, 335, 335, 348, 357, 374, 377, 377, 378, 393, 398, 400, 401, 405, 414, 417, 419, 432, 438, 447, 453, 470, 484, 504, 514, 527, 528, 538, 557, 589, 624, 645], "ζ = 1/2": [158, 177, 177, 237, 253, 257, 257, 257, 261, 264, 268, 268, 271, 295, 298, 298, 300, 301, 338, 338, 342, 342, 344, 344, 353, 353, 356, 360, 402, 402, 430, 430, 444, 447, 473, 473, 488, 510, 513, 518, 550, 550, 550, 566, 566, 578, 588, 620]}, "(0, 0, ζ)": {"ζ = 0": [0, 0, 0, 159, 159, 191, 206, 206, 207, 207, 272, 272, 278, 281, 318, 318, 324, 334, 338, 365, 365, 374, 374, 382, 395, 395, 397, 397, 403, 403, 415, 425, 425, 443, 452, 452, 458, 470, 476, 476, 493, 519, 519, 531, 531, 587, 634, 687], "ζ = 1/4*": [54, 54, 84, 143, 143, 193, 194, 194, 225, 225, 246, 271, 271, 286, 316, 316, 325, 327, 343, 364, 364, 377, 377, 388, 388, 395, 400, 400, 409, 409, 417, 424, 424, 443, 445, 445, 456, 474, 482, 482, 488, 520, 520, 529, 529, 579, 647, 691], "ζ = 1/2": [98, 98, 109, 109, 144, 182, 192, 192, 210, 235, 235, 269, 269, 302, 308, 314, 314, 329, 344, 364, 364, 379, 379, 385, 385, 399, 399, 409, 418, 418, 418, 420, 420, 439, 439, 444, 453, 476, 484, 487, 487, 522, 522, 525, 525, 574, 656, 695]}}, "density_of_states": {"bin_width_cm-1": 40, "percent_of_modes": [0, 0, 1, 4, 5, 5, 9, 10, 9, 15, 14, 6, 8, 6, 4, 3, 1, 0]}, "mean_frequency_cm-1": 375, "mean_frequency_by_element_cm-1": {"Mg": 340, "Zn": 182, "V": 291, "O": 435}, "debye_temperature_of_the_mean_frequency_K": 718, "widest_gap_cm-1": 0, "zero_point_energy_meV_per_atom": 69.7, "vibrational_free_energy_meV_per_atom": {"50 K": 70, "100 K": 69, "200 K": 64, "298 K": 52, "600 K": -21, "1000 K": -174}, "vibrational_entropy_J_per_K_mol_atoms": {"50 K": 0.2, "100 K": 2.0, "200 K": 8.5, "298 K": 15.2, "600 K": 30.2, "1000 K": 42.4}, "isochoric_heat_capacity_J_per_K_mol_atoms": {"50 K": 0.8, "100 K": 5.1, "200 K": 14.2, "298 K": 18.9, "600 K": 23.2, "1000 K": 24.3}, "isochoric_specific_heat_at_298_K_J_per_g_K": 0.776, "mean_on_site_force_constant_N_per_m": {"Mg": 180, "Zn": 147, "V": 291, "O": 189}, "rms_displacement_along_one_axis_at_298_K_Å": {"Mg": 0.065, "Zn": 0.068, "V": 0.054, "O": 0.065}, "rms_displacement_along_one_axis_at_0_K_Å": {"Mg": 0.048, "Zn": 0.04, "V": 0.036, "O": 0.052}, "rms_displacement_by_axis_at_298_K_Å": {"Mg": {"c": 0.064, "perpendicular to c": 0.065}, "Zn": {"c": 0.07, "perpendicular to c": 0.067}, "V": {"c": 0.054, "perpendicular to c": 0.054}, "O": {"c": 0.065, "perpendicular to c": 0.065}}}, "ground_state": {"method": "r²SCAN+U", "program": "dft", "energy_above_hull_meV_per_atom": 54, "magnetic_order": "antiferromagnetic"}, "notes_on_the_results": {"notes": ["The zone's boundary is listed only where a wave doubles the cell. The softest mode there has 44% of its kinetic energy on Zn, 22% on V, 20% on O and 14% on Mg, and moves the atoms mostly perpendicular to c. Zn moves furthest.", "The spectrum has no gap wider than 6 cm⁻¹.", "The forces are those of its calculated antiferromagnetic order at 0 K."]}, "run_times": {"this_property": ["r²SCAN+U single point, 49 runs (spin-polarised): from 16 s (32 atoms, 72 k-points) to 88 s (64 atoms, 36 k-points) on 16 vCPUs (AMD EPYC), summing to 45 min.", "PBEsol+U single point (32 atoms, 36 k-points, spin-polarised): 15 s on 4 vCPUs (AMD EPYC).", "PBEsol+U single point (32 atoms, 150 k-points, spin-polarised): 13 s on 16 vCPUs (AMD EPYC).", "PBEsol+U relaxation (32 atoms, 36 k-points, spin-polarised, 5 steps): 16 s on 16 vCPUs (AMD EPYC).", "PBEsol+U single point with band energies, 3 runs (32 atoms, 150 k-points, spin-polarised): from 15 s (bands at 33 k-points) to 21 s (bands at 64 k-points) on 16 vCPUs (AMD EPYC), summing to 53 s.", "PBEsol+U DFPT permittivity and Born charges with their ground state (32 atoms, 72 k-points, further k-points of its own for the field's response, spin-polarised): 59 s on 16 vCPUs (AMD EPYC).", "phonopy, phonon spectrum and thermal properties from given force constants (16 atoms): 2 s on 4 vCPUs (AMD EPYC).", "phonopy, phonon density of states from given force constants (16 atoms): 2 s on 4 vCPUs (AMD EPYC).", "phonopy, phonon dispersion from given force constants (16 atoms): 1 s on 4 vCPUs (AMD EPYC).", "Together these used 13 vCPU-hours."]}}